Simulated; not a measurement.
{"formula": "BeSnAsP", "space_group": "I2_12_12_1", "property": "quasiparticle band gap", "method": {"name": "G₀W₀ from r²SCAN, without phonons or spin–orbit coupling, but for the values that name the coupling", "program": "dft", "known_error": "In our tests on 16 semiconductors with heavy atoms, none an oxide, G₀W₀ from r²SCAN missed the measured band gap by 0.2 eV on average without spin–orbit coupling, and by 0.13 with it."}, "notes": ["For the gap with spin–orbit coupling, each band edge is moved as the coupling moves it in r²SCAN.", "The DFT code gives the quasiparticle levels, and our own scripts extrapolate them in plane waves and k-points and interpolate them onto a denser mesh of k-points.", "Coordinates of k are in the reciprocal axes of the conventional cell."], "values": {"band_gap_eV": 1.56, "gap_type": "indirect", "valence_top_at": "Γ", "conduction_bottom_at": "near k = (0, 0, 0.78)", "least_direct_gap_eV": 1.73, "least_direct_gap_at": "Γ", "numerical_error_eV": 0.06, "quasiparticle_weight_at_valence_top": 0.78, "quasiparticle_weight_at_conduction_bottom": 0.79, "gap_between_the_same_states_in_r²SCAN_eV": 0.99, "gap_between_the_same_states_with_bare_exchange_eV": 5.9, "band_gap_with_spin_orbit_eV": 1.52, "conduction_bottom_with_spin_orbit_at": "near k = (0, 0, 0.71)", "least_direct_gap_with_spin_orbit_eV": 1.67}, "structure": {"cell": {"a": 5.509, "b": 5.508, "c": 11.087}, "sites": [["Be", "4c", 0, 0.25, 0.1321], ["Sn", "4c", 0, 0.25, 0.6268], ["As", "4b", 0.25, 0.443, 0], ["P", "4a", 0.2026, 0, 0.25]], "relaxed_in": "r²SCAN", "starting_structure": "a calculated one from the Open Quantum Materials Database"}, "ground_state": {"method": "r²SCAN", "program": "dft", "energy_above_hull_meV_per_atom": 8, "band_gap_eV": 0.99, "band_gap_with_spin_orbit_eV": 0.95, "magnetic_order": "none"}, "notes_on_the_results": {"notes": ["On 108 k-points, with the screening and the empty bands cut off at 100 eV, G₀W₀'s gap is an unconverged 1.43 eV. Extrapolating the mesh, from 32 and 108 points, changes that by +0.01 eV. Extrapolating the basis, by runs with harder PAW files and cutoffs of up to 260 eV on a coarser mesh, and by a remainder that is fitted to higher cutoffs in small cells, changes it by +0.13 eV. An edge lies between the mesh's points, where the correction is interpolated. The numerical error is about ±0.06 eV, mostly from the basis."]}, "run_times": {"this_property": ["G₀W₀@r²SCAN quasiparticle energies with their ground state, 5 runs (8 atoms): from 11 s (4 k-points, 418 bands, 100 eV screening cutoff) to 99 s (4 k-points, 1,647 bands, 260 eV screening cutoff) on 4 vCPUs (Intel Xeon), summing to 3.8 min.", "G₀W₀@r²SCAN quasiparticle energies with their ground state (8 atoms, 108 k-points, 418 bands, 100 eV screening cutoff): 72 s on 16 vCPUs (Intel Xeon).", "r²SCAN single point with band energies, 2 runs (8 atoms, 128 k-points): 17 s (bands at 2 k-points) and 19 s (bands at 29 k-points) on 4 vCPUs (Intel Xeon).", "r²SCAN+SOC single point with band energies (8 atoms, 96 k-points, with a search for the band edges over many further k-points): 23 s on 16 vCPUs (Intel Xeon).", "Together these used 43 vCPU-minutes."]}}